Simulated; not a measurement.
{"title": "A matched pair for the selective deposition of Mn: Mn(iPr-amd)₂, with no inhibitor, on Cu(111) and on SiOCH", "precursor": "Mn(iPr-amd)₂ [bis(N,N'-diisopropylacetamidinato)manganese]", "co-reactant": "H₂ [hydrogen]", "series": ["Selective deposition: each precursor, with no inhibitor, on two surfaces. The first is bare Cu(111), and the second is methylated amorphous SiO₂ (a model of SiOCH), with 2.8 Si–CH₃ and 1.4 OH per nm²"], "method": "Plane-wave PAW DFT, on periodic slabs. Learned potentials quenched any glass and proposed the poses and paths, and r²SCAN+rVV10 refined the lowest, so it gives the structures, bond lengths and charges. The other functionals' energies are single points on those structures, with hybrids only where the slab has a gap. A lower pose or path may exist, and only a few sorts of first reaction were searched.", "known_errors": "Such calculations failed our test of whether they predict a measured selectivity. A kinetic rule, which we fixed beforehand, turned their energies into a call of growth on one surface, on the other, or with no selectivity. It was right for 22 of 50 published cases (44%), where always saying “no selectivity” is right for 25. Of the 25 selective cases it got 6 and had 3 backwards, and it called 9 of the other 25 selective. Where all the functionals agreed it was right for 19 of 38. On 24 further cases it got 11, as does that same guess. This tests the slabs, the energies and that rule together, and says nothing of any one energy's accuracy. The simpler comparisons of rates that are given here weren't tested themselves, and neither they nor the methods' agreement should be read as a forecast of whether or where a film grows. Each surface is one small, ideal patch, which is taken to stay as it is. A rate is that of the most reactive site that was found, however scarce, so a face with few such sites can seem as reactive as one with many. Steps, grain boundaries, dirt, later reactions, the precursor's decomposition in the gas and the growth of nuclei are left out, so a ratio of first steps' rates isn't a film's selectivity. This method's transition states missed our check against measurements: r²SCAN+rVV10 put 18 of 19, mostly of small molecules on silicon and metals, lower against the gas than experiments do, and was off by 0.38 eV on average (76% of their mean size, or 3.7 decades in a rate at 250 °C), and rev-vdW-DF2 by 0.30 eV (59%). A second check judged r²SCAN+rVV10's mean errors by pass marks that we fixed beforehand. Its measurements are mostly of small molecules, and its desorptions mostly of weakly bound ones, near 200 K. The 55 free-energy barriers to desorption from metals were 22% off, mostly too high, which passes, but is no better than guessing one value for all (rev-vdW-DF2 was 30% off, mostly too low, and misses). Without Au and Ag r²SCAN+rVV10's error is 32%, which would miss. The 31 on bare oxides and graphite were 18% off, which passes (rev-vdW-DF2 was 29% off, and misses). The 20 prefactors of desorption were 1.5 decades off, mostly too high, which only just passes, but is no better than guessing one value for all. The 16 free-energy barriers to a first reaction on metals were 26% off, mostly too low, which misses (rev-vdW-DF2 was 26% off, mostly too low, and misses). The 14 free-energy barriers to a layer's decomposition on metals were 51% off, mostly too high, which misses, and is no better than guessing one value for all (rev-vdW-DF2 was 50% off, and misses). The worst was four times too high, in a perfect layer that left its fragments no free site, and 3 more layers gave no value. The 10 chances that a precursor reacts at a collision were 4.2 decades off, too high in 8, which misses, and is no better than guessing one value for all (rev-vdW-DF2 was 4.0 decades off, too high in 8, and misses). About half of those references are our estimates from the dose that saturates a face, whereas the calculation is for its best site. The 12 chances that H₂ or CH₄ reacts at a collision with a metal were 1.6 decades off, too high in 12, which passes (rev-vdW-DF2 was 1.0 decades off, too high in 10, and passes). The 43 full layers' densities were 27% off, which misses. On metals the outcome was right for 42 of 43 molecules that react on heating, and 18 of 27 that leave whole, which misses. Another 5 of its slowest cases hadn't ended. No rate was checked for a precursor of Mo, Ru or Hf, on a native oxide, or for any precursor on a layer. The SiOCH slab may not be in its lowest form. ", "definitions": "Energies are electronic ones, in eV, with no zero-point term. A binding energy, a top and a reaction energy count from the surface and the molecule apart, and are negative where they lie lower. A reaction's top is its highest saddle, or what stands in for one, and its products may lie higher still. Its barrier is that top above the whole molecule's bound state, as it's given. No barrier was searched between that state and the gas or a path's start, so the desorption barrier is taken as the binding's size. A reaction's values are those of the site where its path was followed, and its product may lie lower at another. A table of the fastest reaction's rates takes each method's own fastest at each temperature. A star marks what is bound to the surface, and ·H a molecule or ligand that has taken up a hydrogen.", "rates": {"about": "Rates are by transition-state theory, from each named method's energies on r²SCAN+rVV10's structures, with a value for each temperature. The spread is the range of the methods' logarithms. rev-vdW-DF2 and optB88-vdW are close kin, so their agreement shows little. Gases are ideal, with their translation, rigid rotation, symmetry number and spin. Calculated vibrations are r²SCAN+rVV10's harmonic ones, of the whole molecule and of the surface's light atoms that it engages. A small imaginary one counts as real, and any under 50 cm⁻¹ is raised to that. Estimated vibrations come from a rule of ours, which turns a gas's rigid motions into soft vibrations and is fitted to calculated ones, so their prefactors are only typical ones. On 919 calculated states, most of them outside that fit, it misses the free energy's thermal part by 12% on average (about 13-fold in a rate at 280 °C), and by far more with bulky ligands, so it's shifted to match a like calculated state where there is one. Every site is taken to cover 0.2 nm², to match the calculated one, to ignore its neighbours and to trap each molecule that strikes it while it's empty. Desorption follows from that by detailed balance. “At once” marks a constant over kT/h, about 10¹³ s⁻¹, where this theory fails and no spread is given. A reaction's rate is how fast an unreacted site is converted for good, if that were its only reaction. A product can fall back until its by-product leaves, or until a further step uses it up, which is assumed to take a second. Only the time that a site spends unreacted is counted, so a rate can exceed that step's. A reaction with no barrier, whose product lies below the bound molecule, is taken straight from the gas, with no wait as that molecule, so its rate is an upper limit. An H atom that splits off an arriving molecule on a metal is assumed not to return. The rate includes the wait for a molecule, so it can't exceed the collisions, and methods that all reach that limit may still differ on the barrier. Tunnelling, other conformers and a weakly bound molecule's free gliding are left out, so the spread isn't the whole error. These are single steps on an ideal face, and not rates of growth.", "celsius": [150, 250, 350], "pressures_Pa": {"precursor": 10, "co-reactant": 100}}, "surfaces": {"Cu(111)": {"is": "bare Cu(111)", "work_function_eV": {"r²SCAN+rVV10": 4.94}}, "SiOCH": {"is": "methylated amorphous SiO₂ (a model of SiOCH), with 2.8 Si–CH₃ and 1.4 OH per nm²", "note": "This is one patch of 1.5 nm² of one glass, whose sites differ from each other and from other patches'. It has strained small rings, and hollows about 5 Å deep. Its methyls are all on top, where a real low-k film also has them inside, and often pores.", "slab's_band_edges_from_the_vacuum_eV": {"r²SCAN+rVV10": {"highest_filled": -7.73, "lowest_empty": -1.43}, "HSE06-D3(BJ)": {"highest_filled": -8.57, "lowest_empty": -1.24}}}}, "precursor_on_the_clean_surfaces": {"Cu(111)": {"cell": "1.48 nm², 108 atoms before the gas, 3×3 k-points and 510 eV", "doubts": ["Some of these results are doubtful; see the notes after them."], "whole_molecule": {"held_by": "2 bonds between its N and the face's Cu and 3 bonds between its Mn and the face's Cu", "shortest_distances_Å": {"its N to the face's Cu": 2.01, "its Mn to the face's Cu": 2.54}, "its_most_stretched_bond": "Mn–N, by 68%", "bader_charge_of_the_bound_molecule_e": -0.02, "binding_energy_eV": {"r²SCAN+rVV10": -2.41, "rev-vdW-DF2": -1.87, "optB88-vdW": -2.19, "spread": "0.54 eV (22%)"}, "vibrations": "calculated", "desorption": {"log10_prefactor_per_second_at_250_C": 22.5, "log10_rate_constant_per_second": {"r²SCAN+rVV10": [-5.4, -0.1, 3.5], "rev-vdW-DF2": [1.0, 5.2, 7.9], "optB88-vdW": [-2.8, 2.0, 5.3], "spread": [6.4, 5.3, 4.4]}}}, "fastest_reaction_by_r²SCAN+rVV10_at_250_C": {"equation": "Mn(iPr-amd)₂ → C₁₆H₃₃MnN₄* + H*, by C–H scission", "doubts": ["Some of these results are doubtful; see the notes after them."], "sort": "scission of one of its C–H bonds", "lengths_at_its_top_Å": {"C–H, parting": 1.68}, "bader_charge_of_the_gas's_atoms_at_its_end_e": 0.15, "barrier_eV": {"rev-vdW-DF2": 1.11, "optB88-vdW": 1.12}, "top_eV": {"rev-vdW-DF2": -0.75, "optB88-vdW": -1.07}, "reaction_energy_eV": {"r²SCAN+rVV10": -1.88, "rev-vdW-DF2": -1.32, "optB88-vdW": -1.64, "spread": "0.56 eV (30%)"}, "vibrations": "calculated and estimated", "log10_prefactor_per_second_at_250_C": 15.1, "notes_on_the_results": {"doubts": ["By r²SCAN+rVV10 at 250 °C its H could return within a second, so its rate holds only if that H is carried off.", "On its path the molecule comes near its periodic image, so the values include that contact.", "Its reaction energy is that of a lower form of the product, to which no way was calculated."]}}, "log10_rate_of_the_fastest_reaction_per_site_per_second": {"r²SCAN+rVV10": [3.8, 4.1, 4.1], "rev-vdW-DF2": [3.3, 3.4], "optB88-vdW": [3.0, 4.0, 4.0]}, "other_reactions": [{"equation": "Mn(iPr-amd)₂ → Mn(iPr-amd)* + iPr-amd*", "doubts": ["Some of these results are doubtful; see the notes after them."], "r²SCAN+rVV10": {"top_eV": -2.25, "reaction_energy_eV": -2.57}, "notes_on_the_results": {"doubts": ["Its top is a constrained structure, and no saddle.", "At 250 °C its product mostly falls back.", "On its path the molecule comes near its periodic image, so the values include that contact."]}}], "notes_on_the_results": {"doubts": ["The bound molecule comes within 2.3 Å of its periodic image, so its energy includes that contact.", "The bound molecule has a bond far longer than in the gas (Mn–N, by 68%), so it's only loosely called whole. Its binding, and the barriers that count from it, are those of a molecule that has already opened or partly come apart."]}}, "SiOCH": {"cell": "1.45 nm², 109 atoms before the gas, 1×1 k-points and 540 eV", "whole_molecule": {"held_by": "1 hydrogen bond between its N and the face's H", "shortest_distances_Å": {"its N to the face's H": 1.75}, "bader_charge_of_the_bound_molecule_e": 0.07, "binding_energy_eV": {"r²SCAN+rVV10": -1.1, "rev-vdW-DF2": -1.04, "optB88-vdW": -1.45, "HSE06-D3(BJ)": -1.23, "ωB97M-V": -1.18, "spread": "0.41 eV (37%)"}, "vibrations": "calculated", "desorption": {"log10_prefactor_per_second_at_250_C": 20.1, "log10_rate_constant_per_second": {"r²SCAN+rVV10": [8.1, 10.4, 11.9], "rev-vdW-DF2": [8.8, 11.0, 12.4], "optB88-vdW": [3.8, 7.0, 9.1], "HSE06-D3(BJ)": [6.5, 9.1, 10.9], "ωB97M-V": [7.1, 9.6, 11.3], "spread": [5.0, 4.0, 3.3]}}}, "fastest_reaction_by_r²SCAN+rVV10_at_250_C": {"equation": "O–H* + Mn(iPr-amd)₂ → O–Mn(iPr-amd)* + HiPr-amd", "doubts": ["Some of these results are doubtful; see the notes after them."], "sort": "exchange of its iPr-amd with the face's O–H", "reaction_energy_with_the_by_product_in_the_gas_eV": {"r²SCAN+rVV10": -0.33, "rev-vdW-DF2": -0.33, "optB88-vdW": -0.52, "HSE06-D3(BJ)": -0.44, "ωB97M-V": -0.36, "spread": "0.19 eV (58%)"}, "desorption_barrier_of_the_by_product_eV": {"r²SCAN+rVV10": 1.65, "rev-vdW-DF2": 1.47, "optB88-vdW": 1.82, "HSE06-D3(BJ)": 1.67, "ωB97M-V": 1.8, "spread": "0.35 eV (21%)"}, "vibrations": "calculated", "notes_on_the_results": {"doubts": ["No barrier was found on the path to its product, so its rate is an upper limit."]}}, "log10_rate_of_the_fastest_reaction_per_site_per_second": {"r²SCAN+rVV10": [4.1, 4.1, 4.0], "rev-vdW-DF2": [4.1, 4.1, 4.0], "optB88-vdW": [4.1, 4.1, 4.1], "HSE06-D3(BJ)": [4.1, 4.1, 4.1], "ωB97M-V": [4.1, 4.1, 4.0], "spread": [0.0, 0.0, 0.1]}}}, "co_reactant_on_the_clean_surface": {"Cu(111)": {"cell": "0.88 nm², 64 atoms before the gas, 4×4 k-points and 510 eV", "whole_molecule": {"held_by": "no bond or hydrogen bond, going by distances", "shortest_distances_Å": {"its H to the face's Cu": 2.99}, "bader_charge_of_the_bound_molecule_e": -0.01, "binding_energy_eV": {"r²SCAN+rVV10": -0.04, "rev-vdW-DF2": -0.04, "optB88-vdW": -0.06, "spread": "0.02 eV"}, "vibrations": "calculated", "desorption": {"log10_prefactor_per_second_at_250_C": 11.4, "log10_rate_constant_per_second": {"r²SCAN+rVV10": [11.9, 11.8, 11.7], "rev-vdW-DF2": [12.0, 11.9, 11.8], "optB88-vdW": [11.8, 11.7, 11.6], "spread": [0.2, 0.2, 0.2]}}}, "fastest_reaction_by_r²SCAN+rVV10_at_250_C": {"equation": "H₂ → H* + H*", "doubts": ["Some of these results are doubtful; see the notes after them."], "sort": "scission of its H–H bond", "lengths_at_its_top_Å": {"H–H, parting": 0.91}, "bader_charge_of_the_gas's_atoms_at_its_end_e": -0.6, "barrier_eV": {"r²SCAN+rVV10": 0.37, "rev-vdW-DF2": 0.57, "optB88-vdW": 0.68, "spread": "0.31 eV (84%)"}, "top_eV": {"r²SCAN+rVV10": 0.33, "rev-vdW-DF2": 0.53, "optB88-vdW": 0.62, "spread": "0.29 eV (88%)"}, "reaction_energy_eV": {"r²SCAN+rVV10": -0.73, "rev-vdW-DF2": -0.38, "optB88-vdW": -0.28, "spread": "0.45 eV (62%)"}, "vibrations": "calculated", "log10_prefactor_per_second_at_250_C": 9.6, "notes_on_the_results": {"doubts": ["By r²SCAN+rVV10 at 250 °C its H could return within a second, so its rate holds only if that H is carried off.", "Its reaction energy is that of a lower form of the product, to which no way was calculated."]}}, "log10_rate_of_the_fastest_reaction_per_site_per_second": {"r²SCAN+rVV10": [0.7, 1.4, 1.8], "rev-vdW-DF2": [-1.7, -0.6, 0.2], "optB88-vdW": [-2.8, -1.5, -0.6], "spread": [3.5, 2.9]}}}, "comparison": {"about": "These are calculated steps on ideal slabs, and no forecast of whether or where a film grows, even where the methods agree. A rule that we built on such steps called 22 of 50 published cases of selective deposition rightly (44%), where always saying “no selectivity” gets 25. What follows comes from the same states as the rates above. The precursor's uptake is how often an empty site gains it for at least a second. Where the bound molecule stays that long, every collision is assumed to count, less any that a calculated saddle before that state turns back. Otherwise it's the collisions times the chance of its likeliest reaction that leaves its central atom there. It has a range where a product can fall back or carry that atom off, or where the whole molecule, if it ignored its neighbours, would fill most sites but leaves within a second, as the further step that uses that state up takes a second or no time. Where r²SCAN+rVV10 has a by-product leave within that second, its calculated exit is the further step, and gives no range.", "log10_of_the_precursor's_uptake_on_Cu(111)_over_that_on_SiOCH": {"r²SCAN+rVV10": [0.0, 0.0, 0.0], "rev-vdW-DF2": [0.0, -0.7, "-1.6 to 0.0"], "optB88-vdW": [0.0, 0.0, 0.0], "spread": [0.0, 0.7]}, "at_250_C": "By r²SCAN+rVV10, on Cu(111) the precursor binds by 2.4 eV and stays, and is assumed to be taken up at every collision, which is an upper limit, as any barrier on its way in is left out. On Cu(111) its bound state already has a bond far longer than in the gas, and so is partly reacted. On SiOCH the precursor is taken up by reacting (O–H* + Mn(iPr-amd)₂ → O–Mn(iPr-amd)* + HiPr-amd), at about 10^4 s⁻¹. On SiOCH DFT didn't search for a barrier on the way to that path's start, so the rate may be too high. Its calculated uptake is within tenfold on the two by all 3 methods. It's over 1 s⁻¹ on both by all 3 methods."}, "run_times": {"about": "Measured hours of all the calculations that this pair draws on, most of which other records share. A card is a GPU.", "programs": ["dft", "dft", "PET-MAD-S 1.6.0", "dft-python", "simple-dftd3 1.7"], "r²SCAN+rVV10": {"core_hours": 3012.78}, "rev-vdW-DF2": {"core_hours": 87.72}, "optB88-vdW": {"core_hours": 106.42}, "HSE06-D3(BJ)": {"core_hours": 16.14}, "ωB97M-V": {"core_hours": 53.64, "card_hours": 0.01}, "searches, and other runs": {"core_hours": 250.06, "card_hours": 0.05}}}